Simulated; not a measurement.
{"series": "The ions of RhF2X, in the gas", "what_changes": "the ligand X", "about": "These values are gathered from the members' own records, and the series may have further members that aren't given here. A pair of members is compared in the methods that have both. The methods disagree on it if two put it in opposite orders, each by more than any stated margin, and it's otherwise too close to tell if one is within that margin. Signs are counted likewise. A percentage is null where the mean size is within the margin. Agreement between methods doesn't show that they're right.", "quantities": [{"quantity": "the vertical ionisation energy, in eV", "methods_and_checks": ["Single points in PySCF, in a triple-zeta basis with diffuse functions (quadruple zeta for CCSD(T)), on ωB97X-D3(BJ) structures, with a shared spin–orbit shift and, unless the value is vertical, zero-point energy. A member may never have been made. The check that follows covers only the members that are marked as within it. On 24 measured vertical ionisation energies of transition metals' compounds (d⁰ and d¹⁰ halides and oxides, metallocenes and two carbonyls), ωB97M-V is off by a mean of 0.22 eV (2.3%), which passes the limit of 5% that was set beforehand, as do its trends."], "members": [{"member": "RhHF2 (X = H)", "ωB97M-V": 10.95, "PBE0-D3(BJ)": 10.73, "r²SCAN-D4": 10.44, "B2GP-PLYP-D3(BJ)": 10.78, "CCSD(T)": 10.84}, {"member": "RhMeF2 (X = Me)", "ωB97M-V": 10.2, "PBE0-D3(BJ)": 10.03, "r²SCAN-D4": 9.79, "B2GP-PLYP-D3(BJ)": 10.14, "CCSD(T)": 10.18}, {"member": "RhF3 (X = F)", "ωB97M-V": 11.79, "PBE0-D3(BJ)": 11.54, "r²SCAN-D4": 11.15, "B2GP-PLYP-D3(BJ)": 11.57, "CCSD(T)": 11.64}, {"member": "RhF2Cl (X = Cl)", "ωB97M-V": 11.12, "PBE0-D3(BJ)": 10.89, "r²SCAN-D4": 10.5, "B2GP-PLYP-D3(BJ)": 11.18, "CCSD(T)": 11.02}, {"member": "RhF2(NH2) (X = NH2, amido)", "note": "The methods disagree on the spin of RhF2(NH2): the singlet is lower in B2GP-PLYP-D3(BJ), by up to 0.12 eV. The relaxed RhF2(NH2) is taken as the triplet in every method.", "ωB97M-V": 10.13, "PBE0-D3(BJ)": 9.94, "r²SCAN-D4": 9.61, "B2GP-PLYP-D3(BJ)": 10.22, "CCSD(T)": 10.17}, {"member": "RhF2(OH) (X = OH, hydroxo)", "ωB97M-V": 11.01, "PBE0-D3(BJ)": 10.77, "r²SCAN-D4": 10.44, "B2GP-PLYP-D3(BJ)": 10.71, "CCSD(T)": 10.9}], "agreement": {"margin": 0.05, "all methods": {"on_each_member's_sign": {"agree": 6, "disagree": 0}, "on_each_pair's_order": {"agree": 13, "disagree": 2}}, "PBE0-D3(BJ) against ωB97M-V": {"on_each_member's_sign": {"agree": 6, "disagree": 0}, "on_each_pair's_order": {"agree": 14, "disagree": 0, "too_close_to_tell": 1}, "mean_difference": -0.217, "mean_absolute_difference_as_percent_of_the_mean_size": 2.0, "mean_absolute_difference_in_changes_between_members_as_percent_of_their_mean_size": 5.0}, "r²SCAN-D4 against ωB97M-V": {"on_each_member's_sign": {"agree": 6, "disagree": 0}, "on_each_pair's_order": {"agree": 14, "disagree": 0, "too_close_to_tell": 1}, "mean_difference": -0.545, "mean_absolute_difference_as_percent_of_the_mean_size": 5.0, "mean_absolute_difference_in_changes_between_members_as_percent_of_their_mean_size": 13.8}, "B2GP-PLYP-D3(BJ) against ωB97M-V": {"on_each_member's_sign": {"agree": 6, "disagree": 0}, "on_each_pair's_order": {"agree": 13, "disagree": 2}, "mean_difference": -0.1, "mean_absolute_difference_as_percent_of_the_mean_size": 1.4, "mean_absolute_difference_in_changes_between_members_as_percent_of_their_mean_size": 26.1}, "CCSD(T) against ωB97M-V": {"on_each_member's_sign": {"agree": 6, "disagree": 0}, "on_each_pair's_order": {"agree": 14, "disagree": 0, "too_close_to_tell": 1}, "mean_difference": -0.075, "mean_absolute_difference_as_percent_of_the_mean_size": 0.8, "mean_absolute_difference_in_changes_between_members_as_percent_of_their_mean_size": 11.1}}}, {"quantity": "the adiabatic ionisation energy, in eV", "methods_and_checks": ["Single points in PySCF, in a triple-zeta basis with diffuse functions (quadruple zeta for CCSD(T)), on ωB97X-D3(BJ) structures, with a shared spin–orbit shift and, unless the value is vertical, zero-point energy. A member may never have been made. Each ion has the lowest form that any start reached. Other isomers weren't searched for, and may lie lower. The check that follows covers only the members that are marked as within it. On 23 measured adiabatic ionisation energies of transition metals' compounds (small oxides, carbonyls, Cp compounds and three monofluorides), ωB97M-V is off by a mean of 0.22 eV (2.9%), which passes the limit of 5% that was set beforehand, as do its trends."], "members": [{"member": "RhHF2 (X = H)", "ωB97M-V": 10.78, "PBE0-D3(BJ)": 10.56, "r²SCAN-D4": 10.33, "B2GP-PLYP-D3(BJ)": 10.61, "CCSD(T)": 10.68}, {"member": "RhMeF2 (X = Me)", "ωB97M-V": 10.01, "PBE0-D3(BJ)": 9.83, "r²SCAN-D4": 9.65, "B2GP-PLYP-D3(BJ)": 9.92, "CCSD(T)": 9.98}, {"member": "RhF3 (X = F)", "note": "The methods disagree on the spin of RhF3⁺: the quartet is lower in PBE0-D3(BJ) and r²SCAN-D4, by up to 0.16 eV. The relaxed RhF3⁺ is taken as the doublet in every method. In r²SCAN-D4 the adiabatic ionisation energy is above the vertical one, by up to 0.13 eV in electronic energy, which a method's own lowest structures and states couldn't give. These are single points on ωB97X-D3(BJ)'s, so at least one of the two values is poor there.", "ωB97M-V": 11.64, "PBE0-D3(BJ)": 11.52, "r²SCAN-D4": 11.28, "B2GP-PLYP-D3(BJ)": 11.42, "CCSD(T)": 11.55}, {"member": "RhF2Cl (X = Cl)", "ωB97M-V": 11.06, "PBE0-D3(BJ)": 10.82, "r²SCAN-D4": 10.48, "B2GP-PLYP-D3(BJ)": 11.04, "CCSD(T)": 10.95}, {"member": "RhF2(NH2) (X = NH2, amido)", "note": "The methods disagree on the spin of RhF2(NH2): the singlet is lower in B2GP-PLYP-D3(BJ), by up to 0.12 eV. The relaxed RhF2(NH2) is taken as the triplet in every method. The doublet of RhF2(NH2)⁺ lies too close to its quartet to be sure of its spin.", "ωB97M-V": 9.81, "PBE0-D3(BJ)": 9.62, "r²SCAN-D4": 9.39, "B2GP-PLYP-D3(BJ)": 9.88, "CCSD(T)": 9.82}, {"member": "RhF2(OH) (X = OH, hydroxo)", "note": "The methods disagree on the spin of RhF2(OH)⁺: the quartet is lower in r²SCAN-D4, by up to 0.02 eV. The relaxed RhF2(OH)⁺ is taken as the doublet in every method.", "ωB97M-V": 10.67, "PBE0-D3(BJ)": 10.54, "r²SCAN-D4": 10.33, "B2GP-PLYP-D3(BJ)": 10.44, "CCSD(T)": 10.58}], "agreement": {"margin": 0.05, "all methods": {"on_each_member's_sign": {"agree": 6, "disagree": 0}, "on_each_pair's_order": {"agree": 13, "disagree": 0, "too_close_to_tell": 2}}, "PBE0-D3(BJ) against ωB97M-V": {"on_each_member's_sign": {"agree": 6, "disagree": 0}, "on_each_pair's_order": {"agree": 14, "disagree": 0, "too_close_to_tell": 1}, "mean_difference": -0.18, "mean_absolute_difference_as_percent_of_the_mean_size": 1.7, "mean_absolute_difference_in_changes_between_members_as_percent_of_their_mean_size": 7.1}, "r²SCAN-D4 against ωB97M-V": {"on_each_member's_sign": {"agree": 6, "disagree": 0}, "on_each_pair's_order": {"agree": 14, "disagree": 0, "too_close_to_tell": 1}, "mean_difference": -0.418, "mean_absolute_difference_as_percent_of_the_mean_size": 3.9, "mean_absolute_difference_in_changes_between_members_as_percent_of_their_mean_size": 12.3}, "B2GP-PLYP-D3(BJ) against ωB97M-V": {"on_each_member's_sign": {"agree": 6, "disagree": 0}, "on_each_pair's_order": {"agree": 14, "disagree": 0, "too_close_to_tell": 1}, "mean_difference": -0.11, "mean_absolute_difference_as_percent_of_the_mean_size": 1.3, "mean_absolute_difference_in_changes_between_members_as_percent_of_their_mean_size": 17.6}, "CCSD(T) against ωB97M-V": {"on_each_member's_sign": {"agree": 6, "disagree": 0}, "on_each_pair's_order": {"agree": 15, "disagree": 0}, "mean_difference": -0.0683, "mean_absolute_difference_as_percent_of_the_mean_size": 0.7, "mean_absolute_difference_in_changes_between_members_as_percent_of_their_mean_size": 6.5}}}, {"quantity": "the adiabatic electron affinity, in eV", "methods_and_checks": ["Single points in PySCF, in a triple-zeta basis with diffuse functions (quadruple zeta for CCSD(T)), on ωB97X-D3(BJ) structures, with a shared spin–orbit shift and, unless the value is vertical, zero-point energy. A member may never have been made. Each ion has the lowest form that any start reached. Other isomers weren't searched for, and may lie lower. The check that follows covers only the members that are marked as within it. On 36 measured adiabatic electron affinities of transition metals' compounds (mostly oxides and carbonyls, with only two halides), ωB97M-V is off by a mean of 0.20 eV (9.8%), which passes the limit of 12% that was set beforehand, as do its trends."], "members": [{"member": "RhHF2 (X = H)", "ωB97M-V": 3.0, "PBE0-D3(BJ)": 2.82, "r²SCAN-D4": 2.69, "B2GP-PLYP-D3(BJ)": 3.0, "CCSD(T)": 2.99}, {"member": "RhMeF2 (X = Me)", "ωB97M-V": 2.78, "PBE0-D3(BJ)": 2.57, "r²SCAN-D4": 2.43, "B2GP-PLYP-D3(BJ)": 2.77, "CCSD(T)": 2.74}, {"member": "RhF3 (X = F)", "note": "The methods disagree on the spin of RhF3⁻: the quartet is lower in B2GP-PLYP-D3(BJ), by up to 0.04 eV. The relaxed RhF3⁻ is taken as the doublet in every method.", "ωB97M-V": 3.72, "PBE0-D3(BJ)": 3.38, "r²SCAN-D4": 3.14, "B2GP-PLYP-D3(BJ)": 3.53, "CCSD(T)": 3.59}, {"member": "RhF2Cl (X = Cl)", "note": "The quartet of RhF2Cl⁻ lies too close to its doublet to be sure of its spin.", "ωB97M-V": 3.85, "PBE0-D3(BJ)": 3.51, "r²SCAN-D4": 3.26, "B2GP-PLYP-D3(BJ)": 3.61, "CCSD(T)": 3.69}, {"member": "RhF2(NH2) (X = NH2, amido)", "note": "The methods disagree on the spin of RhF2(NH2): the singlet is lower in B2GP-PLYP-D3(BJ), by up to 0.12 eV. The relaxed RhF2(NH2) is taken as the triplet in every method.", "ωB97M-V": 2.71, "PBE0-D3(BJ)": 2.49, "r²SCAN-D4": 2.36, "B2GP-PLYP-D3(BJ)": 2.69, "CCSD(T)": 2.71}, {"member": "RhF2(OH) (X = OH, hydroxo)", "ωB97M-V": 3.24, "PBE0-D3(BJ)": 2.9, "r²SCAN-D4": 2.66, "B2GP-PLYP-D3(BJ)": 2.98, "CCSD(T)": 3.07}], "agreement": {"margin": 0.05, "all methods": {"on_each_member's_sign": {"agree": 6, "disagree": 0}, "on_each_pair's_order": {"agree": 13, "disagree": 0, "too_close_to_tell": 2}}, "PBE0-D3(BJ) against ωB97M-V": {"on_each_member's_sign": {"agree": 6, "disagree": 0}, "on_each_pair's_order": {"agree": 15, "disagree": 0}, "mean_difference": -0.272, "mean_absolute_difference_as_percent_of_the_mean_size": 8.4, "mean_absolute_difference_in_changes_between_members_as_percent_of_their_mean_size": 15.0}, "r²SCAN-D4 against ωB97M-V": {"on_each_member's_sign": {"agree": 6, "disagree": 0}, "on_each_pair's_order": {"agree": 14, "disagree": 0, "too_close_to_tell": 1}, "mean_difference": -0.46, "mean_absolute_difference_as_percent_of_the_mean_size": 14.3, "mean_absolute_difference_in_changes_between_members_as_percent_of_their_mean_size": 26.5}, "B2GP-PLYP-D3(BJ) against ωB97M-V": {"on_each_member's_sign": {"agree": 6, "disagree": 0}, "on_each_pair's_order": {"agree": 14, "disagree": 0, "too_close_to_tell": 1}, "mean_difference": -0.12, "mean_absolute_difference_as_percent_of_the_mean_size": 3.7, "mean_absolute_difference_in_changes_between_members_as_percent_of_their_mean_size": 24.7}, "CCSD(T) against ωB97M-V": {"on_each_member's_sign": {"agree": 6, "disagree": 0}, "on_each_pair's_order": {"agree": 14, "disagree": 0, "too_close_to_tell": 1}, "mean_difference": -0.085, "mean_absolute_difference_as_percent_of_the_mean_size": 2.6, "mean_absolute_difference_in_changes_between_members_as_percent_of_their_mean_size": 15.9}}}, {"quantity": "the peak of the total cross section for ionisation by electrons, in Å²", "methods_and_checks": ["The binary-encounter-Bethe (BEB) model, on PySCF's Hartree–Fock orbitals with its threshold moved to DFT's ionisation energy, or on G₀W₀'s levels from ωB97X-D3(BJ). Both have core potentials beyond Ne. On 1 measured peak cross section of a transition metal's compound, BEB on Hartree–Fock's levels is off by 0.30 Å² (2.0%), but that is too few to judge."], "members": [{"member": "RhHF2 (X = H)", "BEB on Hartree–Fock's levels": 6.54, "BEB on G₀W₀'s levels": 8.13}, {"member": "RhMeF2 (X = Me)", "BEB on Hartree–Fock's levels": 8.86, "BEB on G₀W₀'s levels": 11.0}, {"member": "RhF3 (X = F)", "BEB on Hartree–Fock's levels": 6.72, "BEB on G₀W₀'s levels": 8.65}, {"member": "RhF2Cl (X = Cl)", "BEB on Hartree–Fock's levels": 8.61, "BEB on G₀W₀'s levels": 10.7}, {"member": "RhF2(NH2) (X = NH2, amido)", "note": "The methods disagree on the spin of RhF2(NH2): the singlet is lower in B2GP-PLYP-D3(BJ), by up to 0.12 eV. The relaxed RhF2(NH2) is taken as the triplet in every method.", "BEB on Hartree–Fock's levels": 8.93, "BEB on G₀W₀'s levels": 10.9}, {"member": "RhF2(OH) (X = OH, hydroxo)", "BEB on Hartree–Fock's levels": 7.6, "BEB on G₀W₀'s levels": 9.69}], "agreement": {"BEB on G₀W₀'s levels against BEB on Hartree–Fock's levels": {"on_each_member's_sign": {"agree": 6, "disagree": 0}, "on_each_pair's_order": {"agree": 14, "disagree": 1}, "mean_difference": 1.97, "mean_absolute_difference_as_percent_of_the_mean_size": 25.0, "mean_absolute_difference_in_changes_between_members_as_percent_of_their_mean_size": 17.3}}}, {"quantity": "the mean static electronic polarisability, in Å³", "methods_and_checks": ["ωB97M-V without its VV10 term, in PySCF, with all electrons in x2c-TZVPPall and diffuse functions. The polarisability is the electronic part alone, from the dipole in small static fields. The check that follows covers only the members that are marked as within it. On 16 measured polarisabilities (of hydrides, halides, three metallocenes and OsO4), ωB97M-V is off by a mean of 0.31 Å³ (3.6%), which passes the limit of 6% that was set beforehand, as do its trends."], "members": [{"member": "RhHF2 (X = H)", "ωB97M-V": 5.2}, {"member": "RhMeF2 (X = Me)", "ωB97M-V": 7.37}, {"member": "RhF3 (X = F)", "ωB97M-V": 5.33}, {"member": "RhF2Cl (X = Cl)", "ωB97M-V": 7.65}, {"member": "RhF2(NH2) (X = NH2, amido)", "note": "The methods disagree on the spin of RhF2(NH2): the singlet is lower in B2GP-PLYP-D3(BJ), by up to 0.12 eV. The relaxed RhF2(NH2) is taken as the triplet in every method.", "ωB97M-V": 7.0}, {"member": "RhF2(OH) (X = OH, hydroxo)", "ωB97M-V": 6.14}]}]}